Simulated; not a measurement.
{"formula": "BaPb3Te4", "space_group": "Cmmm", "property": "relaxed structure and formation energy", "method": {"name": "r²SCAN+rVV10", "program": "dft", "known_error": "On compounds with a large volume per atom in our tests, it missed measured formation enthalpies by 0.06 eV per atom and volumes by 1.7% on average. Its competing phases and elements may have used any of our builds. Put on one zero, their energies agreed within 0.13 meV per atom in nine of ten, but about one magnetic run in fifty ended in another state."}, "notes": ["A learned potential took the relaxation's first steps, and DFT finished it. No distortion of lower symmetry was looked for, except any that an order of spins or orbitals brings, so the crystal may be unstable against one.", "The values with spin–orbit coupling rest on a further run, with no atom moved. All the others leave it out. In our tests on four compounds of Pb, formation energies lay 0.12 eV per atom below measured enthalpies on average without the coupling, and 0.03 below with it.", "The hull is built from a list of measured and predicted phases of these elements, in the same method. Most of those were relaxed by a learned potential and then loosely by DFT, which in a few left the potential's cell as it was.", "Without spin–orbit coupling, which lowers free atoms of Tl, Pb, Bi and Po, the cohesive energy is too high.", "A label such as Pb1 counts that element's sites, in the structure's order.", "The formation energy is relative to bcc Ba, fcc Pb and trigonal Te.", "Our list of phases has no other structure of this formula, so none was compared.", "Its two gaps alone don't show whether spin–orbit coupling has inverted the bands.", "Without spin–orbit coupling, the gap in r²SCAN+rVV10 of a compound of Pb, Bi or Po can be far wider than the real one, as it is in PbTe and Bi₂Te₃.", "With spin–orbit coupling a gap in r²SCAN+rVV10 is usually too narrow, unless the bands are inverted, so it needn't be nearer the real one than the gap without."], "structure": {"cell": {"a": 9.391, "b": 13.263, "c": 4.683}, "sites": [["Ba", "2a", 0, 0, 0], ["Pb", "2b", 0.5, 0, 0], ["Pb", "4f", 0.25, 0.25, 0.5], ["Te", "4h", 0.2627, 0, 0.5], ["Te", "4i", 0, 0.2566, 0]], "relaxed_in": "r²SCAN+rVV10", "before_relaxation": {"source": "a calculated one, made by putting other elements into a structure from the Materials Project or the Crystallography Open Database and relaxing it with the learned potential PET-OMat", "space_group": "Cmmm", "cell": {"a": 9.495, "b": 13.412, "c": 4.739}, "sites": [["Ba", "2a", 0, 0, 0], ["Pb", "2b", 0.5, 0, 0], ["Pb", "4f", 0.25, 0.25, 0.5], ["Te", "4h", 0.2625, 0, 0.5], ["Te", "4i", 0, 0.2566, 0]]}}, "values": {"formation_energy_eV_per_atom": -0.866, "energy_above_hull_meV_per_atom": 29, "cohesive_energy_eV_per_atom": 3.56, "band_gap_eV": 1.33, "gap_is_direct": false, "least_direct_gap_eV": 1.34, "density_g_per_cm3": 7.23, "volume_Å3_per_atom": 36.46, "magnetic_order": "none", "formation_energy_with_spin_orbit_eV_per_atom": -0.793, "band_gap_with_spin_orbit_eV": 0.34, "least_direct_gap_with_spin_orbit_eV": 0.39, "dimensions_of_bonding": 3, "is_polar": false, "nearest_neighbours_Å": {"Pb–Te": 3.23, "Ba–Te": 3.4}, "neighbours": {"Ba": "6 Te at 3.40 Å [BaTe₆ octahedron]", "Pb1": "6 Te at 3.23 Å [PbTe₆ octahedron]", "Pb2": "6 Te at 3.32 Å [PbTe₆ octahedron]", "Te1": "4 Pb (2 at 3.23 and 2 at 3.32 Å) and 2 Ba at 3.40 Å", "Te2": "5 Pb (1 at 3.23 and 4 at 3.32 Å) and 1 Ba at 3.40 Å"}, "lowest_mixture_of_other_formulas": [{"formula": "PbTe", "space_group": "Fm-3m", "share_of_atoms": 0.75, "formation_energy_eV_per_atom": -0.489, "structure_is_from": "the Materials Project"}, {"formula": "BaTe", "space_group": "Fm-3m", "share_of_atoms": 0.25, "formation_energy_eV_per_atom": -2.114, "structure_is_from": "the Materials Project"}], "energy_above_that_mixture_meV_per_atom": 29}, "notes_on_the_results": {"notes": ["Through its 6 Te, Ba shares edges with 2 Ba and 10 Pb, and corners with 6 Pb. Through its 6 Te, Pb1 shares edges with 2 Ba and 10 Pb, and corners with 6 Ba. Through its 6 Te, Pb2 shares edges with 4 Ba and 8 Pb, and corners with 6 Pb (Pb–Te–Pb 176 to 177°).", "The relaxed crystal is itself among the listed phases, one from Alexandria.", "No moments survive from a start with parallel spins.", "The band gap is indirect, from the zone-boundary point k = (0.5, 0.5, 0) to the zone-boundary point k = (0, 1, 0.5). The least direct gap lies at Γ. Here k is in the reciprocal axes of the conventional cell."]}, "run_times": {"relaxation_and_ground_state": ["The learned potential PET-MAD, first guess at the structure, which DFT may not use (8 atoms): 13 s on 4 vCPUs (AMD EPYC).", "r²SCAN+rVV10 single point, 2 runs (8 atoms): 7 s (32 k-points, spin-polarised) and 7 s (24 k-points) on 4 vCPUs.", "r²SCAN+rVV10 relaxation (8 atoms, 32 k-points, 5 steps): 10 s on 4 vCPUs (AMD EPYC).", "r²SCAN+rVV10 relaxation (8 atoms, 120 k-points, 4 steps): 11 s on 16 vCPUs (Intel Xeon).", "r²SCAN+rVV10 single point with band energies, 2 runs (8 atoms, 32 k-points): 8 s (bands at 69 k-points) and 21 s (bands at 79 k-points) on 16 vCPUs.", "r²SCAN+rVV10+SOC single point with band energies (8 atoms, 24 k-points, bands at 8 k-points): 7 s on 16 vCPUs (AMD EPYC).", "r²SCAN+rVV10+SOC single point with band energies (8 atoms, 24 k-points, with a search for the band edges over many further k-points): 4 s on one H100 GPU.", "Together these used 15 vCPU-minutes and 4 s of an H100."]}}